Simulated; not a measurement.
{"series": "on bare α-Al₂O₃(0001): a precursor of Zr dissociates at its bond to NMe₂", "what_changes": "the rest of the precursor", "about": "These values are gathered from the members' own records, and the series may have further members that aren't given here. A pair of members is compared in the methods that have both. The methods disagree on it if two put it in opposite orders, each by more than any stated margin, and it's otherwise too close to tell if one is within that margin. Signs are counted likewise. A percentage is null where the mean size is within the margin. Agreement between methods doesn't show that they're right.", "quantities": [{"quantity": "the adsorption energy, in eV", "methods_and_checks": ["Plane-wave PAW DFT on slabs in VASP 6.6.1, with no zero-point terms. A learned potential proposed the structures, r²SCAN+rVV10 converged them, and any other method is a single point on those. This sort of step missed our check against measurements. Against 2 measured activation energies of water's and methanol's sticking on Si(001), with zero-point terms added, r²SCAN+rVV10 was off by 0.45 eV on average (123% of their mean size), and too low in each. On the same structures the error was 0.27 eV (74%) in HSE06-D3(BJ), 0.33 eV (92%) in rev-vdW-DF2, 0.15 eV (40%) in RPBE. An apparent activation energy of sticking is only a rough measure of the saddle's energy from the gas. No precursor was checked. These checks, and any counts of repeated searches, are from calculations in our DFT code, another code. On our DFT code's structures for 81 cases, VASP's barriers and energies differed from that code's by a mean 0.016 eV in r²SCAN+rVV10 (1.4% of their mean size), by 0.009 eV or less in HSE06-D3(BJ) and RPBE (under 1%), and by 0.031 eV in rev-vdW-DF2 (3%). In the 38 quickest of 64 cases that were repeated whole, r²SCAN+rVV10's values differed by a median 0.013 eV (1%). But three of those searches ended with another path or site, and had values up to fourfold, or 1.5 eV, apart. RPBE has no dispersion term, so can put a state that dispersion binds, as it does a large adsorbed molecule, far too high. The methods' agreement is therefore also counted without it."], "members": [{"member": "Zr(NMe₂)₄", "r²SCAN+rVV10": -6.5, "HSE06-D3(BJ)": -6.66, "rev-vdW-DF2": -5.91, "RPBE": -2.85}, {"member": "ZrCp(NMe₂)₃", "note": "Its own record lists a doubt. In its adsorbed state a ligand has slipped on its centre.", "r²SCAN+rVV10": -5.15, "HSE06-D3(BJ)": -5.42, "rev-vdW-DF2": -4.66, "RPBE": -1.89}], "agreement": {"margin": 0.03, "all methods but RPBE": {"on_each_member's_sign": {"agree": 2, "disagree": 0}, "on_each_pair's_order": {"agree": 1, "disagree": 0}}, "all methods": {"on_each_member's_sign": {"agree": 2, "disagree": 0}, "on_each_pair's_order": {"agree": 1, "disagree": 0}}, "HSE06-D3(BJ) against r²SCAN+rVV10": {"on_each_member's_sign": {"agree": 2, "disagree": 0}, "on_each_pair's_order": {"agree": 1, "disagree": 0}, "mean_difference": -0.215, "mean_absolute_difference_as_percent_of_the_mean_size": 3.7, "mean_absolute_difference_in_changes_between_members_as_percent_of_their_mean_size": 8.1}, "rev-vdW-DF2 against r²SCAN+rVV10": {"on_each_member's_sign": {"agree": 2, "disagree": 0}, "on_each_pair's_order": {"agree": 1, "disagree": 0}, "mean_difference": 0.54, "mean_absolute_difference_as_percent_of_the_mean_size": 9.3, "mean_absolute_difference_in_changes_between_members_as_percent_of_their_mean_size": 7.4}, "RPBE against r²SCAN+rVV10": {"on_each_member's_sign": {"agree": 2, "disagree": 0}, "on_each_pair's_order": {"agree": 1, "disagree": 0}, "mean_difference": 3.46, "mean_absolute_difference_as_percent_of_the_mean_size": 59.3, "mean_absolute_difference_in_changes_between_members_as_percent_of_their_mean_size": 28.9}}}, {"quantity": "the reaction energy, in eV", "methods_and_checks": ["Plane-wave PAW DFT on slabs in VASP 6.6.1, with no zero-point terms. A learned potential proposed the structures, r²SCAN+rVV10 converged them, and any other method is a single point on those. This sort of step missed our check against measurements. Against 2 measured activation energies of water's and methanol's sticking on Si(001), with zero-point terms added, r²SCAN+rVV10 was off by 0.45 eV on average (123% of their mean size), and too low in each. On the same structures the error was 0.27 eV (74%) in HSE06-D3(BJ), 0.33 eV (92%) in rev-vdW-DF2, 0.15 eV (40%) in RPBE. An apparent activation energy of sticking is only a rough measure of the saddle's energy from the gas. No precursor was checked. These checks, and any counts of repeated searches, are from calculations in our DFT code, another code. On our DFT code's structures for 81 cases, VASP's barriers and energies differed from that code's by a mean 0.016 eV in r²SCAN+rVV10 (1.4% of their mean size), by 0.009 eV or less in HSE06-D3(BJ) and RPBE (under 1%), and by 0.031 eV in rev-vdW-DF2 (3%). In the 38 quickest of 64 cases that were repeated whole, r²SCAN+rVV10's values differed by a median 0.013 eV (1%). But three of those searches ended with another path or site, and had values up to fourfold, or 1.5 eV, apart. RPBE has no dispersion term, so can put a state that dispersion binds, as it does a large adsorbed molecule, far too high. The methods' agreement is therefore also counted without it."], "members": [{"member": "Zr(NMe₂)₄", "r²SCAN+rVV10": -6.18, "HSE06-D3(BJ)": -6.51, "rev-vdW-DF2": -5.72, "RPBE": -3.19}, {"member": "ZrCp(NMe₂)₃", "note": "Its own record lists a doubt.", "r²SCAN+rVV10": -6.04, "HSE06-D3(BJ)": -6.44, "rev-vdW-DF2": -5.6, "RPBE": -2.89}], "agreement": {"margin": 0.03, "all methods but RPBE": {"on_each_member's_sign": {"agree": 2, "disagree": 0}, "on_each_pair's_order": {"agree": 1, "disagree": 0}}, "all methods": {"on_each_member's_sign": {"agree": 2, "disagree": 0}, "on_each_pair's_order": {"agree": 1, "disagree": 0}}, "HSE06-D3(BJ) against r²SCAN+rVV10": {"on_each_member's_sign": {"agree": 2, "disagree": 0}, "on_each_pair's_order": {"agree": 1, "disagree": 0}, "mean_difference": -0.365, "mean_absolute_difference_as_percent_of_the_mean_size": 6.0, "mean_absolute_difference_in_changes_between_members_as_percent_of_their_mean_size": 50.0}, "rev-vdW-DF2 against r²SCAN+rVV10": {"on_each_member's_sign": {"agree": 2, "disagree": 0}, "on_each_pair's_order": {"agree": 1, "disagree": 0}, "mean_difference": 0.45, "mean_absolute_difference_as_percent_of_the_mean_size": 7.4, "mean_absolute_difference_in_changes_between_members_as_percent_of_their_mean_size": 14.3}, "RPBE against r²SCAN+rVV10": {"on_each_member's_sign": {"agree": 2, "disagree": 0}, "on_each_pair's_order": {"agree": 1, "disagree": 0}, "mean_difference": 3.07, "mean_absolute_difference_as_percent_of_the_mean_size": 50.2, "mean_absolute_difference_in_changes_between_members_as_percent_of_their_mean_size": 114.3}}}]}